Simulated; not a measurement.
{"material": "amorphous SiO₂/largely crystalline HfO₂ with an oxide layer of 75% Zr and 25% La", "family": "dipole layers between amorphous silica and largely crystalline hafnia", "design": {"dopant": "La", "codopant": "Zr", "share": 75}, "added_cations_1e14_per_cm2": {"La": 1.81, "Zr": 5.44}, "method": "Learned potentials made this structure. NEP89 quenched the two films, and PET-MAD relaxed them, and then, with every mass set to 25 u, melted the middle of the stack at 5000 K, held it at 3200 K for 4.5 ps, cooled it to 1400 K in 9 ps and then to 100 K, and relaxed it. r²SCAN at 500 eV (PAW, Γ point, dipole correction) then relaxed it for up to 12 steps, towards 0.12 eV/Å. Atoms tagged 0 stayed where the potentials put them, and those tagged 2 moved as one body. The undoped stacks' and crystalline oxides' values were calculated beforehand in the DFT code, with the same PAW files. A threshold shift is the vacuum step of a blank, which is the same stack with a layer of HfO₂, less this stack's.", "check_against_measurements": "This method missed its check: for six elements, differences between mean shifts were 0.32 V off, where 0.25 was allowed and predicting no change gives 0.44. That supports a large change's direction, and not its size. The other quantities are unchecked. No measured shift was compared for Zr.", "limits": "There is no silicon channel, gate metal or fixed charge, and the layer was put at the interface by hand. The potentials have no explicit long-range electrostatics. PET-MAD's energies favour large dipoles more than r²SCAN's do, so it probably exaggerates differences between layers. The slab's free faces can set its gap. The melt's height is fixed by an assumed volume for each oxide, which the added thickness mostly repeats.", "note": "This is one small glass. Its step scatters from glass to glass by 0.6 to 1.2 V, depending on the layer, so only the mean of many is a prediction. A state's shares are as the DFT code divides it among the atoms, and another division would give other shares.", "zero_of_the_shifts": "The blank only adds HfO₂ to HfO₂, which should shift nothing, yet its vacuum step lies 0.26 ± 0.05 V from that of the stack with no layer, for an unknown cause. So the zero of these shifts is unsure by about that much, and those from the blank were mostly more negative than the measured ones. This layer's mean shift is negative from the blank and positive from the stack with no layer, so the calculation doesn't show which way it moves a threshold.", "threshold_shift_of_all_cells_V": {"mean": -0.254, "standard_error": 0.067, "cells": 128, "mean_from_the_stack_with_no_layer": 0.01}, "r2SCAN": {"vacuum_step_hafnia_less_silica_eV": -1.322, "slab_gap_eV": 4.32, "highest_filled_state_shares": {"Si": 0.0, "O": 0.95, "Hf": 0.04, "La": 0.0, "Zr": 0.0}, "lowest_empty_state_shares": {"Si": 0.01, "O": 0.37, "Hf": 0.1, "La": 0.01, "Zr": 0.49}, "threshold_shift_V": -0.304, "largest_force_left_eV_per_angstrom": 0.118, "dopants": {"La": {"effective_coordination_number": 5.24, "oxygen_bond_angstrom": 2.395, "share_of_its_oxygens_on_Si": 0.3, "share_of_its_oxygens_on_Hf": 0.6}, "Zr": {"effective_coordination_number": 5.42, "oxygen_bond_angstrom": 2.077, "share_of_its_oxygens_on_Si": 0.33, "share_of_its_oxygens_on_Hf": 0.59}}, "Si_O_Si_bridges": 42, "oxygens_on_one_Si": 12, "O_O_bonds": 0}, "structure_from_the_learned_potentials": {"cell_angstrom": [10.5, 10.5, 29.0], "elements": "Si Si O O Si O O Si O Si Si Si O O O O Si Si O O O O Si O O O O O Si O Si O O O O O Si O Si O Si O O O O O O O O O Si O Si Si Si Si O Si O O O O O Si Si O O O O O O Si O O O O O O Hf O O O O O Hf O O Hf O Hf O O Hf O O O Hf Hf O Hf Hf O O Hf O O O O Hf Hf O Hf Hf Hf O O O O Hf O O O O O O O Hf O Hf Hf O O Hf O O O O Hf Hf Hf O Hf O O O O La O O O Zr O Zr O O Zr O O O O La O O O Zr Zr Zr", "tags": "10011110111001011101001010100101101010011100011111101000111000010011101011221221211222222111112112122221121222212121111222111111212221212121112211111111111111111111111", "positions_angstrom": [[1.562, 8.17, 14.095], [10.06, 7.42, 6.154], [2.42, 7.739, 7.293], [3.512, 8.151, 9.686], [6.65, 0.846, 14.857], [0.802, 3.579, 9.298], [6.464, 3.432, 10.152], [6.4, 3.985, 6.701], [5.534, 9.584, 10.055], [1.515, 2.918, 12.822], [7.953, 10.475, 12.204], [7.18, 6.887, 5.848], [9.618, 8.591, 7.206], [2.267, 1.064, 10.292], [2.889, 2.609, 8.217], [0.725, 9.562, 9.986], [10.327, 3.7, 10.558], [7.688, 4.214, 9.49], [6.654, 5.325, 5.758], [10.191, 5.175, 11.231], [2.307, 5.9, 5.497], [6.117, 7.909, 5.117], [5.06, 3.468, 10.886], [0.992, 3.598, 6.691], [4.061, 4.265, 9.881], [8.722, 7.001, 5.288], [9.664, 7.698, 10.925], [6.251, 1.048, 8.265], [8.091, 9.01, 7.571], [7.706, 7.94, 15.232], [3.432, 8.661, 8.143], [0.876, 3.027, 14.327], [5.85, 2.238, 14.797], [0.709, 1.144, 8.138], [8.908, 3.26, 9.944], [4.889, 4.062, 7.27], [8.966, 6.264, 11.226], [2.571, 5.163, 7.971], [4.986, 8.916, 5.742], [1.135, 8.577, 12.536], [1.588, 0.16, 9.136], [9.537, 10.12, 12.008], [0.806, 8.001, 5.25], [0.138, 6.085, 6.915], [6.625, 2.439, 6.12], [4.59, 1.946, 11.177], [7.353, 0.767, 10.9], [8.126, 6.345, 12.6], [5.158, 4.403, 12.179], [7.962, 5.726, 10.04], [4.418, 8.763, 10.912], [2.778, 10.134, 8.136], [0.04, 8.988, 11.37], [1.266, 2.675, 8.026], [3.678, 4.028, 8.337], [6.469, 0.862, 6.64], [2.208, 6.606, 14.092], [3.309, 1.004, 11.514], [7.794, 0.803, 13.639], [7.447, 4.266, 7.9], [7.717, 10.283, 6.584], [4.834, 8.659, 7.349], [3.55, 8.438, 5.056], [6.711, 0.072, 9.562], [1.484, 5.181, 6.746], [7.299, 7.582, 7.334], [2.245, 4.38, 12.714], [7.897, 9.574, 9.055], [2.546, 9.65, 18.128], [5.354, 0.035, 5.715], [3.714, 9.963, 11.785], [2.321, 7.546, 5.678], [5.645, 10.077, 14.879], [3.593, 1.154, 16.154], [3.616, 4.418, 23.893], [6.062, 7.913, 23.941], [7.642, 6.209, 18.317], [6.381, 6.161, 22.129], [7.498, 0.913, 22.409], [5.012, 7.866, 16.664], [3.66, 6.158, 21.932], [7.541, 0.878, 16.249], [10.446, 2.77, 18.156], [8.915, 9.66, 21.932], [7.499, 4.412, 22.415], [8.869, 7.913, 23.889], [3.615, 0.914, 23.884], [2.25, 7.91, 22.41], [6.056, 0.908, 23.934], [4.486, 2.889, 16.074], [4.998, 7.994, 19.863], [10.498, 6.332, 18.308], [9.091, 9.598, 19.836], [2.517, 0.841, 20.242], [8.863, 0.915, 23.885], [2.54, 7.979, 20.318], [4.645, 5.913, 16.211], [10.163, 6.16, 23.518], [10.259, 0.895, 19.828], [2.25, 4.412, 22.415], [4.915, 9.658, 23.512], [6.38, 2.663, 22.126], [1.135, 9.661, 22.131], [6.486, 4.418, 18.563], [5.987, 4.503, 16.474], [6.06, 4.408, 23.944], [3.041, 4.527, 16.75], [8.909, 2.666, 21.932], [4.912, 6.159, 23.52], [2.246, 0.913, 22.413], [3.66, 2.669, 21.934], [9.084, 6.202, 19.803], [7.501, 7.91, 22.414], [3.815, 2.615, 19.787], [1.131, 6.16, 22.123], [7.734, 9.558, 18.253], [2.547, 1.67, 12.784], [7.718, 7.931, 20.241], [9.189, 2.727, 19.813], [8.867, 4.418, 23.89], [3.663, 9.658, 21.928], [1.13, 2.661, 22.123], [7.753, 0.889, 20.196], [5.088, 0.973, 19.981], [5.172, 6.046, 18.271], [3.9, 4.459, 14.642], [1.115, 0.914, 18.293], [5.23, 2.57, 18.013], [10.162, 9.66, 23.52], [3.843, 6.13, 19.838], [0.812, 7.908, 23.94], [0.806, 0.913, 23.942], [4.912, 2.661, 23.519], [5.032, 4.302, 19.979], [0.81, 4.409, 23.94], [7.769, 4.414, 20.251], [3.619, 7.912, 23.883], [3.874, 9.782, 19.76], [10.161, 2.661, 23.517], [6.324, 7.917, 18.393], [2.403, 2.563, 18.349], [6.59, 0.928, 18.501], [6.386, 9.659, 22.121], [8.909, 6.163, 21.932], [10.432, 9.434, 18.213], [10.27, 7.929, 20.248], [9.238, 9.38, 16.105], [4.702, 7.497, 11.899], [10.29, 4.456, 19.956], [5.21, 6.539, 14.313], [1.819, 4.746, 14.988], [5.224, 9.926, 18.042], [3.964, 5.749, 12.889], [0.431, 4.61, 16.378], [0.322, 2.724, 11.754], [4.063, 9.711, 16.102], [2.52, 4.461, 20.196], [0.301, 8.168, 15.059], [2.517, 6.363, 18.327], [7.114, 9.128, 12.419], [9.495, 2.673, 16.049], [7.809, 2.733, 18.268], [2.771, 9.033, 14.757], [0.188, 0.866, 16.468], [1.23, 4.522, 18.363], [6.872, 7.554, 13.585], [1.202, 7.914, 18.78]]}, "structure_after_r2SCAN": {"cell_angstrom": [10.5, 10.5, 29.0], "elements": "Si Si O O Si O O Si O Si Si Si O O O O Si Si O O O O Si O O O O O Si O Si O O O O O Si O Si O Si O O O O O O O O O Si O Si Si Si Si O Si O O O O O Si Si O O O O O O Si O O O O O O Hf O O O O O Hf O O Hf O Hf O O Hf O O O Hf Hf O Hf Hf O O Hf O O O O Hf Hf O Hf Hf Hf O O O O Hf O O O O O O O Hf O Hf Hf O O Hf O O O O Hf Hf Hf O Hf O O O O La O O O Zr O Zr O O Zr O O O O La O O O Zr Zr Zr", "tags": "10011110111001011101001010100101101010011100011111101000111000010011101011221221211222222111112112122221121222212121111222111111212221212121112211111111111111111111111", "positions_angstrom": [[1.537, 8.297, 13.94], [10.06, 7.42, 6.154], [2.42, 7.739, 7.293], [3.508, 8.164, 9.684], [6.598, 1.076, 14.625], [0.786, 3.616, 9.266], [6.433, 3.409, 10.112], [6.4, 3.985, 6.701], [5.525, 9.63, 10.002], [1.496, 2.954, 12.71], [7.969, 10.517, 12.115], [7.18, 6.887, 5.848], [9.618, 8.591, 7.206], [2.242, 1.03, 10.288], [2.889, 2.609, 8.217], [0.681, 9.529, 9.868], [10.299, 3.71, 10.519], [7.659, 4.213, 9.488], [6.654, 5.325, 5.758], [10.128, 5.161, 11.242], [2.307, 5.9, 5.497], [6.117, 7.909, 5.117], [5.052, 3.481, 10.879], [0.992, 3.598, 6.691], [4.046, 4.283, 9.88], [8.722, 7.001, 5.288], [9.62, 7.69, 10.872], [6.251, 1.048, 8.265], [8.091, 9.01, 7.571], [7.592, 8.146, 15.15], [3.432, 8.661, 8.143], [0.809, 3.135, 14.176], [5.879, 2.508, 14.48], [0.709, 1.144, 8.138], [8.886, 3.264, 9.913], [4.889, 4.062, 7.27], [8.918, 6.271, 11.229], [2.571, 5.163, 7.971], [4.986, 8.916, 5.742], [1.13, 8.642, 12.38], [1.577, 0.151, 9.11], [9.542, 10.154, 11.905], [0.806, 8.001, 5.25], [0.138, 6.085, 6.915], [6.625, 2.439, 6.12], [4.566, 1.965, 11.161], [7.356, 0.829, 10.841], [8.111, 6.391, 12.622], [5.178, 4.445, 12.146], [7.9, 5.718, 10.065], [4.44, 8.806, 10.872], [2.778, 10.134, 8.136], [-0.0, 8.995, 11.254], [1.266, 2.675, 8.026], [3.678, 4.028, 8.337], [6.469, 0.862, 6.64], [2.2, 6.755, 13.909], [3.296, 1.012, 11.498], [7.843, 0.892, 13.522], [7.447, 4.266, 7.9], [7.717, 10.283, 6.584], [4.834, 8.659, 7.349], [3.55, 8.438, 5.056], [6.722, 0.09, 9.537], [1.484, 5.181, 6.746], [7.299, 7.582, 7.334], [2.194, 4.427, 12.518], [7.903, 9.573, 9.054], [2.548, 9.974, 17.756], [5.354, 0.035, 5.715], [3.737, 9.981, 11.77], [2.321, 7.546, 5.678], [5.574, 10.342, 14.614], [3.566, 1.456, 15.865], [3.528, 4.734, 23.533], [5.973, 8.228, 23.58], [7.677, 6.484, 17.968], [6.293, 6.476, 21.768], [7.41, 1.228, 22.048], [4.932, 8.179, 16.401], [3.572, 6.473, 21.572], [7.42, 1.159, 16.047], [10.429, 3.057, 17.848], [8.827, 9.976, 21.572], [7.41, 4.728, 22.054], [8.781, 8.229, 23.529], [3.527, 1.229, 23.524], [2.161, 8.226, 22.05], [5.968, 1.224, 23.573], [4.498, 3.177, 15.731], [4.961, 8.335, 19.535], [10.596, 6.569, 18.022], [9.075, 9.884, 19.489], [2.445, 1.118, 19.903], [8.774, 1.23, 23.525], [2.466, 8.251, 19.949], [4.339, 6.274, 16.122], [10.075, 6.476, 23.157], [10.199, 1.187, 19.484], [2.161, 4.728, 22.054], [4.826, 9.974, 23.152], [6.292, 2.978, 21.766], [1.047, 9.977, 21.77], [6.437, 4.72, 18.243], [5.751, 4.834, 16.237], [5.972, 4.723, 23.584], [2.784, 4.764, 16.513], [8.82, 2.982, 21.572], [4.824, 6.475, 23.16], [2.158, 1.228, 22.053], [3.571, 2.984, 21.574], [9.078, 6.49, 19.46], [7.413, 8.226, 22.054], [3.79, 2.898, 19.442], [1.042, 6.476, 21.763], [7.752, 9.839, 17.907], [2.528, 1.706, 12.75], [7.66, 8.23, 19.891], [9.12, 3.018, 19.48], [8.779, 4.734, 23.53], [3.574, 9.974, 21.568], [1.041, 2.977, 21.763], [7.695, 1.214, 19.841], [5.03, 1.269, 19.676], [5.226, 6.396, 18.025], [3.761, 4.611, 14.447], [1.063, 1.198, 17.954], [5.211, 2.84, 17.717], [10.074, 9.976, 23.159], [3.802, 6.492, 19.483], [0.723, 8.224, 23.58], [0.717, 1.228, 23.582], [4.823, 2.977, 23.159], [4.944, 4.611, 19.627], [0.722, 4.724, 23.58], [7.692, 4.709, 19.921], [3.53, 8.227, 23.522], [3.842, 10.094, 19.426], [10.072, 2.977, 23.157], [6.329, 8.232, 18.065], [2.368, 2.814, 18.051], [6.555, 1.231, 18.15], [6.297, 9.975, 21.76], [8.82, 6.478, 21.572], [10.44, 9.734, 17.864], [10.231, 8.224, 19.857], [9.2, 9.664, 15.779], [4.809, 7.545, 11.816], [10.206, 4.728, 19.656], [5.076, 6.68, 14.202], [1.66, 4.918, 14.749], [5.223, 10.23, 17.736], [3.938, 5.82, 12.735], [0.199, 4.893, 16.043], [0.309, 2.68, 11.653], [3.984, 10.011, 15.864], [2.422, 4.874, 19.774], [0.278, 8.286, 14.914], [2.734, 6.875, 17.757], [7.127, 9.18, 12.34], [9.348, 2.963, 15.764], [7.796, 3.071, 17.892], [2.71, 9.212, 14.565], [0.075, 1.156, 16.162], [1.152, 4.731, 18.029], [6.786, 7.627, 13.523], [1.211, 8.212, 18.362]]}, "run_times": ["melt and quench of 2 cells with the learned potential PET-MAD, 64 runs (167 atoms): 2,457 to 5,868 s each on 4 vCPUs (AMD EPYC, Intel Xeon).", "r²SCAN relaxation, 128 runs (167 atoms): 83 to 925 s each on 16 vCPUs (AMD EPYC, Intel Xeon).", "HSE06 single point, 4 runs (167 atoms): 431 to 597 s each on 16 vCPUs (AMD EPYC)."]}